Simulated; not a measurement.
{"formula": "HfZrO4", "space_group": "P2_1", "property": "band gap under pressure", "method": {"name": "r²SCAN, from cells of slightly less and more volume with the shape and atoms relaxed, at 0 K", "program": "our DFT code", "known_error": "In our tests of r²SCAN on nine mostly stiff crystals without moments, the gap's dE/d ln V was on average 1.0 eV from the measured one and its dE/dP 7 meV per GPa, though a soft crystal's error per GPa can be many times that."}, "notes": ["The slopes leave out spin–orbit coupling, which can change them.", "The remaining notes are on the crystal's structure and ground state.", "The gap in r²SCAN is typically 20 to 30% too narrow, by our tests."], "caution": "Some of these results are doubtful; see the notes after them.", "values": {"gap_slope_with_pressure_meV_per_GPa": null, "gap_slope_with_log_volume_eV": null, "least_direct_gap_slope_with_log_volume_eV": null, "hydrostatic_bulk_modulus_GPa": 213}, "structure": {"cell": {"a": 5.051, "b": 5.078, "c": 5.267, "beta": 90.03}, "sites": [["Hf", "2a", 0.2324, 0, 0.032], ["Zr", "2a", 0.2341, 0.5011, 0.4687], ["O", "2a", 0.0367, 0.2498, 0.7327], ["O", "2a", 0.0386, 0.7501, 0.7709], ["O", "2a", 0.428, 0.1387, 0.3662], ["O", "2a", 0.4338, 0.6433, 0.133]], "relaxed_in": "r²SCAN", "starting_structure": "an ordered model of a disordered alloy, made by putting other elements into a structure from the Materials Project or the Crystallography Open Database and relaxing it with the learned potential PET-OMat"}, "ground_state": {"method": "r²SCAN", "program": "our DFT code", "energy_above_hull_meV_per_atom": 19, "band_gap_eV": 4.59, "band_gap_with_spin_orbit_eV": 4.56, "magnetic_order": "none"}, "repeats": [{"of": "a calculation under pressure", "report": ["Where the record gives no value, any figure that this repeat has for it isn't a value either.", "This is VASP's calculation of the response to pressure, in r²SCAN, after the crystal was relaxed again.", "Under pressure: with 2% less and more volume (steps of 0.02 in ln V), and the shape and atoms relaxed, the pressure changes by +4.59 and −4.13 GPa, which is a bulk modulus of 218 GPa.", "The r²SCAN gap changes by +73 meV when squeezed and by −45 meV when stretched. Those make no single slope. The squeezed side alone gives a dE/d ln V of −3.64 eV and the stretched side −2.27, and neither counts as a result.", "The least direct gap changes by +38 meV when squeezed and by −30 meV when stretched, so its dE/d ln V is −1.71 eV and its dE/dP is 7.9 meV per GPa.", "To allow for noise, this repeat takes a kink 1.5 times as large as a first run would. It may leave a strained cell's shape less fully relaxed, and doesn't refine its search for the band edges."], "run_times": {"this_calculation": ["The learned potential PET-OMat, finite-difference Hessian to precondition DFT's relaxation, 4 runs (12 atoms): 10 to 11 s each on 4 vCPUs (AMD EPYC), summing to 41 s."]}}], "notes_on_the_results": {"notes": ["With 2% less and more volume (steps of 0.02 in ln V), and the shape and atoms relaxed, the pressure changes by +4.50 and −4.02 GPa, which is a bulk modulus of 213 GPa. Each 1% of volume changes a by 0.29%, b by 0.35% and c by 0.36%, and the angles too.", "The r²SCAN gap changes by +67 meV when squeezed and by −41 meV when stretched. Those make no single slope. The squeezed side alone gives a dE/d ln V of −3.37 eV and the stretched side −2.03, and neither counts as a result.", "The least direct gap changes by +35 meV when squeezed and by −25 meV when stretched. Those make no single slope. The squeezed side alone gives a dE/d ln V of −1.76 eV and the stretched side −1.27, and neither counts as a result."]}, "run_times": {"this_property": ["Our DFT code, r²SCAN relaxation in a fixed cell, 9 runs (12 atoms, 280 k-points): from 18 s (4 steps) to 30 s (5 steps) on 16 vCPUs (AMD EPYC), summing to 3.4 min.", "Our DFT code, r²SCAN single point with band energies, 3 runs (12 atoms): from 11 s (72 k-points, bands at 49 k-points) to 12 s (90 k-points, bands at 49 k-points) on 4 vCPUs (AMD EPYC), summing to 35 s.", "Together these used 56 vCPU-minutes."]}}